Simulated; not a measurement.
{"fragment": "Zn", "formula": "Zn", "face": "W(110)", "about": "Part of a network of reactions for the thermal atomic layer deposition of W on itself. The slab was cut from the crystal at rev-vdW-DF2's lattice (a = 3.172 Å), and is 6.7 Å thick, with its lowest 50% of atoms held. In rev-vdW-DF2's tests of this slab with Cl, CO and an adatom, a finer k-mesh than the energies' moved an energy of adsorption by up to 0.04 eV (2.1%), a wider cell (where the site was the same) by 0.010 eV (0.5%), and more held layers by 0.02 eV (0.8%), where the percentages are of those energies' mean size.", "method": "Plane-wave PAW DFT. rev-vdW-DF2 made the structures and vibrations, from starts that learned potentials proposed, and r²SCAN+rVV10, optB88-vdW and RPBE are single points on those structures. optB88-vdW is close kin to rev-vdW-DF2, so their agreement shows little, and RPBE has no dispersion, so it binds large fragments too weakly. A star marks what is adsorbed. Each fragment is alone in its cell on a clean face, where a film that grows is crowded and rough. Energies are electronic, with no zero-point energy unless they say so. The slab is W64, with its lowest 32 atoms held, in a cell of 1.14 nm² by 22.5 Å, with a dipole correction. Its k-mesh is 3×3 for structures and 3×3 for energies, which are extrapolated from a Gaussian smearing of 0.2 eV. Each energy had a search for lower electronic states. rev-vdW-DF2's also tested for a magnet, and the other methods have spin only where it found one. Free molecules and solids were relaxed in rev-vdW-DF2 too, in cells and meshes of their own, and each method has one cutoff for them and the slab. Atoms count as bonded within 1.22 times the sum of their covalent radii plus 0.1 Å, and hollows of different stacking aren't told apart. Wavenumbers are with the slab held still, so by the reduced mass the stretch of a bond to one of its atoms is too low, by up to about half where that atom is much the lighter.", "search": "The learned potential PET-MAD relaxed 32 starts, which were made by docking it at random sites. Another learned potential relaxed 48 more starts. DFT relaxed 2 of the proposed structures.", "known_errors": ["Against 9 binding energies of H, O and small molecules on Ru, Rh and Ir, derived from measurements, the mean absolute error was 0.33 eV (29% of the mean size) in rev-vdW-DF2, 0.49 (43%) in r²SCAN+rVV10, 0.33 (29%) in optB88-vdW and 0.29 (25%) in RPBE. In rev-vdW-DF2, all of them were too strong. RPBE's error is mostly that of NH₃ and two alkanes, which it binds too weakly or not at all. In rev-vdW-DF2, 7 differences between them of over 0.2 eV (0.61 on average) were 25% off, and 100% had the right sign. So rev-vdW-DF2 missed our pass mark (0.2 eV and 25%, with differences under 50% off and 85% right in sign). Trends between faces are barely tested. No measured case had a halogen, a precursor or a large ligand, or was on Mo or a compound.", "A random 75 early fragments were searched again, about three times as hard and from another seed. In rev-vdW-DF2 that found a state over 0.1 eV lower (3% of a mean formation energy) in 6 of them, by at most 0.8 eV. The larger ones among them had had about 50 to 65 starts on PET-MAD, where later ones have 112."], "adsorption_energy_eV": {"reaction": "Zn(g) → Zn*", "rev-vdW-DF2": -1.5, "r²SCAN+rVV10": -1.99, "optB88-vdW": -1.45, "RPBE": -1.15, "range": "0.84 eV, 55% of their mean size (0.54 eV without RPBE)", "signs": "agree"}, "formation_energy_eV": {"reaction": "Zn(solid) → Zn*", "rev-vdW-DF2": -0.4, "r²SCAN+rVV10": -0.32, "optB88-vdW": -0.39, "RPBE": -0.42, "range": "0.10 eV, 26% of their mean size (0.08 eV without RPBE)", "signs": "agree"}, "desorption": {"about": "Whole, by detailed balance with an ideal gas, assuming that every collision sticks with no barrier, on 15 sites a nm². It may react sooner. The adsorbate's atoms vibrate harmonically on a rigid slab, with imaginary modes and those under 50 cm⁻¹ raised to that, which understates the entropy of what is loosely bound.", "°C": [200, 300, 400], "rev-vdW-DF2_zero_point_change_on_adsorbing_eV": 0.02, "free_energy_of_adsorption_at_10_Pa_eV": {"rev-vdW-DF2": [-0.55, -0.35, -0.15], "r²SCAN+rVV10": [-1.04, -0.84, -0.64], "optB88-vdW": [-0.49, -0.29, -0.1], "RPBE": [-0.19, 0.01, 0.2]}, "log10_rate_constant_per_s": {"rev-vdW-DF2": [-1.8, 0.9, 2.8], "r²SCAN+rVV10": [-7.0, -3.4, -0.9], "optB88-vdW": [-1.2, 1.4, 3.2], "RPBE": [2.0, 4.0, 5.5], "range": [9.0, 7.4, 6.4], "range_without_RPBE": [5.8, 4.8, 4.1]}}, "in_rev-vdW-DF2": {"bonded": "Zn to 4 W", "bonds_to_the_slab_Å": {"Zn1–W(s)": [2.62, 2.62, 2.99, 2.99]}, "bader_charge_e": -0.02, "work_function_eV": {"clean": 5.02, "with_it": 4.78}, "d_band_centre_of_the_bonded_atoms_when_clean_eV": 0.0, "largest_move_of_a_slab_atom_Å": 0.05, "wavenumbers_cm-1": "34 105 156", "structure_Å": "Zn1 0.00 0.00 2.03; W(s) 1.82 -1.29 0.04; W(s) 0.94 1.34 -0.01; W(s) -0.94 -1.34 -0.01; W(s) -1.82 1.29 0.04"}, "run_times": ["a search for a fragment's poses with the learned potential PET-MAD (65 atoms): 32 s on 16 vCPUs (AMD EPYC).", "relaxations with a learned potential, and not DFT (65 atoms): 5 s on one shared H100.", "rev-vdW-DF2 relaxation of a slab, 3 runs (64 to 65 atoms): 78 to 283 s each on 16 vCPUs (AMD EPYC, Intel Xeon).", "rev-vdW-DF2 single point on a slab, with a search for lower electronic states, 3 runs (64 to 65 atoms): 35 to 337 s each on 16 vCPUs (AMD EPYC).", "r²SCAN+rVV10 single point on a slab, with a search for lower electronic states, 2 runs (64 to 65 atoms): 157 to 196 s each on 16 vCPUs (AMD EPYC, Intel Xeon).", "optB88-vdW single point on a slab, with a search for lower electronic states, 2 runs (64 to 65 atoms): 75 to 139 s each on 16 vCPUs (AMD EPYC, Intel Xeon).", "RPBE single point on a slab, with a search for lower electronic states, 2 runs (64 to 65 atoms): 33 to 36 s each on 16 vCPUs (AMD EPYC).", "rev-vdW-DF2 force constants of an adsorbate by finite differences in the DFT code (65 atoms): 346 s on 16 vCPUs (Intel Xeon)."]}